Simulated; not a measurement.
{"formula": "HgZnS2", "space_group": "Cm", "property": "spin–orbit splittings at the band edges", "method": {"name": "r²SCAN with spin–orbit coupling", "program": "dft", "known_error": "In our tests on 11 semiconductors with no atom heavier than tellurium, r²SCAN's split-off energies were typically 5% under the measured ones (in Carrier and Wei, arXiv:cond-mat/0403409), while its gaps are usually too narrow, and its spin splittings have had only one test against measurement (Sakano et al., arXiv:1205.3005)."}, "notes": ["The bands, and so the gap, were made self-consistent with spin–orbit coupling, with no atom moved.", "Coordinates of k are in the reciprocal axes of the conventional cell."], "caution": "Some of these results are doubtful; see the notes after them.", "structure": {"cell": {"a": 13.21, "b": 3.96, "c": 6.98, "beta": 99.4}, "sites": [["Hg", "2a", 0, 0, 0], ["Hg", "2a", 0.2428, 0, 0.7271], ["Zn", "2a", 0.4916, 0, 0.4785], ["Zn", "2a", 0.7483, 0, 0.2392], ["S", "2a", 0.1968, 0, 0.0686], ["S", "2a", 0.4386, 0, 0.7799], ["S", "2a", 0.6703, 0, 0.5165], ["S", "2a", 0.9279, 0, 0.317]], "relaxed_in": "r²SCAN", "starting_structure": "a calculated one from the Alexandria database"}, "values": {"r²SCAN_gap_without_the_coupling_eV": 0.9, "r²SCAN_gap_with_the_coupling_eV": 0.89, "valence_top_at": "near k = (0.08, 0, −0.02)", "conduction_bottom_at": "Γ", "valence_spin_splitting_meV": 7, "valence_spin_splitting_coefficient_α_eV_Å": 0.23, "conduction_spin_splitting_meV": 0, "conduction_spin_splitting_coefficient_α_eV_Å": "under 0.05"}, "ground_state": {"method": "r²SCAN", "program": "dft", "energy_above_hull_meV_per_atom": 29, "magnetic_order": "none"}, "notes_on_the_results": {"notes": ["r²SCAN's gap with the coupling, 0.89 eV, is well under HSE06's with spin–orbit coupling, 1.52, which can make the spin splittings many times too large.", "Without the coupling, the valence edge at Γ has three levels within 204 meV. With it, the second pair of levels there lies 86 meV lower than the first, and the third 213 meV lower. The closest fit to one threefold level has a split-off energy of 53 meV. That doesn't count as a value, since unrelated levels can fit an energy so far under their spread by chance.", "Without the coupling, the conduction edge isn't a threefold level that lies clear of the other bands, so it gets no split-off energy.", "Spins at the valence edge: the band's two branches lie 7.5 meV apart. The edge lies 0.042 Å⁻¹ from Γ, where time reversal makes them meet, and 1.3 meV higher than the band there. Near Γ they part by 2αk, with a linear coefficient α of 0.23 eV Å along [0 1 0], 0.10 roughly along [1 0 −1], and next to nothing at right angles to both. The spins circle round the point at right angles to k, in Rashba's pattern. Their component along any one axis makes up at most 84% of their squared length, with each direction of k weighted by its splitting squared. By the same measure, Rashba's pattern makes up 86%.", "Spins at the conduction edge: the band's two branches lie within 1 meV of each other. Near Γ they have no splitting that is linear in k, or one with a coefficient under 0.05 eV Å.", "The remaining notes are on the crystal's structure and ground state.", "Without spin–orbit coupling, a narrow gap in r²SCAN of a compound of Sb, Te, Hg or Tl can be too wide as well as too narrow."]}, "run_times": {"this_property": ["r²SCAN+SOC single point with band energies (8 atoms, 80 k-points, with a search for the band edges over many further k-points): 30 s on 16 vCPUs (AMD EPYC)."]}}